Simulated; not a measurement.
{"formula": "RbNa6Hg4", "space_group": "P-6m2", "property": "plasma frequency and Fermi velocity", "method": {"name": "r²SCAN", "program": "The DFT code and BoltzTraP2 26.3.1", "known_error": "In our tests on 28 metals, its plasma frequencies missed the measured ones by 13% in the median and were mostly too high, most of all in the magnets Fe and FeSn, at 1.7 and 2.6 times the measured."}, "notes": ["BoltzTraP2 interpolated the bands from 912 irreducible k-points. The sums over the Fermi surface are at 300 K, without spin–orbit coupling. The plasma frequency is Drude's, unscreened. All electrons are taken to have one mean free path λ, which isn't calculated. Correlations that make electrons heavier are left out."], "values": {"plasma_frequency_eV": 2.4, "rms_fermi_velocity_1e5_m_per_s": 3.96, "resistivity_times_mean_free_path_1e-16_ohm_m2": 37.1, "lowest_plasma_frequency_eV": 2.14, "highest_plasma_frequency_eV": 2.85, "resistivity_times_mean_free_path_along_best_axis_1e-16_ohm_m2": 30.4, "resistivity_times_mean_free_path_along_worst_axis_1e-16_ohm_m2": 41.7}, "structure": {"cell": {"a": 8.866, "c": 5.029}, "sites": [["Rb", "1a", 0, 0, 0], ["Na", "3j", 0.5318, 0.4682, 0], ["Na", "3k", 0.2014, 0.7986, 0.5], ["Hg", "1c", "1/3", "2/3", 0], ["Hg", "3k", 0.7859, 0.2141, 0.5]], "relaxed_in": "r²SCAN", "starting_structure": "a calculated one from the Alexandria database"}, "ground_state": {"method": "r²SCAN", "program": "dft", "energy_above_hull_meV_per_atom": 19, "magnetic_order": "none"}, "notes_on_the_results": {"notes": ["The plasma frequency is 2.14 eV in the ab plane and 2.85 along c, with a root mean square of 2.40. On their own k-mesh, these sums have 0.44 states per eV and atom at the Fermi level.", "The resistivity times λ is 41.7 × 10⁻¹⁶ Ω m² in the ab plane and 30.4 along c, with a harmonic mean of 37.1."]}, "run_times": {"this_property": ["r²SCAN single point with band energies (11 atoms, 200 k-points, bands at 30 k-points): 27 s on 4 vCPUs (Intel Xeon).", "r²SCAN single point with band energies, 8 runs (11 atoms, 200 k-points): from 19 s (bands at 70 k-points) to 3.4 min (bands at 912 k-points) on 16 vCPUs, summing to 7.2 min.", "BoltzTraP2, band interpolation and Boltzmann transport, 5 runs (11 atoms, 8 bands): from 4 s (30 irreducible k-points) to 14 s (912 irreducible k-points) on 4 vCPUs (AMD EPYC), summing to 34 s.", "Together these used 2.0 vCPU-hours."]}}